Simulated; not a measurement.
{"formula": "NiWO4", "space_group": "P2/c", "property": "the electronic and static permittivities, Born charges and optical vibrations at Γ", "method": {"name": "the dielectric response, starting from the crystal as relaxed in revPBE+D3", "program": "our DFT code", "run_in": "revPBE+D3", "as_run": ["Our DFT code calculated the response to a field and the vibrations at Γ by perturbation theory in revPBE+D3, for the relaxed crystal, in its magnetic order."], "by_quantity": ["birefringence: revPBE+D3, of the electrons alone, at long wavelengths; in size", "refractive index: revPBE+D3, of the electrons alone, at long wavelengths"], "in_general": "Perturbation theory gives the electronic permittivity and, except in most magnets, the Born charges. Where it can't take the ground state's functional, another stands in. Harmonic vibrations give the ions' part. Against measurements, r²SCAN's electronic permittivity was typically 5% off (HSE06's 2%), at worst 31% high or 66% low, and the top frequency 3%. Across 120 crystals, r²SCAN's static permittivity was typically 4% off below 20, and 21% above. Our DFT code gives the electrons' response and force constants. A repeat uses VASP. Our own scripts take slopes where runs give only forces or Berry phases, impose symmetry and sum rules, find the modes, and apply Gonze and Lee's formulas.", "caveats": ["In our tests r²SCAN's ε∞ was 7% above measurement in GaAs, but 29% in Cu₂O, whose band edge has d states."]}, "notes": ["Our DFT code calculated the response to a field and the vibrations at Γ by perturbation theory in revPBE+D3, for the relaxed crystal, in its magnetic order."], "caution": "Some of these results are doubtful; see the notes after them.", "values": {"electronic_permittivity": 8.23, "static_permittivity": 19.4, "refractive_index": 2.869, "birefringence": 0.189, "lowest_optical_vibration_at_Γ_in_cm⁻¹": 95, "highest_vibration_at_Γ_without_the_longitudinal_shift_in_cm⁻¹": 829, "highest_vibration_at_Γ_with_the_longitudinal_shift_in_cm⁻¹": 830}, "structure": {"cell": {"a": 4.579, "b": 5.693, "c": 4.931, "beta": 89.83}, "sites": [["Ni", "2e", 0, 0.1552, 0.25], ["W", "2f", 0.5, 0.6784, 0.25], ["O", "4g", 0.2413, 0.1215, 0.5939], ["O", "4g", 0.2766, 0.3914, 0.0696]], "relaxed_in": "revPBE+D3", "starting_structure": "a measured one from the Crystallography Open Database"}, "notes_on_the_results": {"notes": ["Electronic permittivity ε∞, with the ions held: 7.81 along b, and from 7.98 to 8.90 in the plane of a and c, with a mean of 8.23. Well below the gap and above the vibrations, the mean gives a refractive index of 2.869, and the birefringence is 0.189. In revPBE+D3, whose gaps are usually too narrow, the least direct gap is only 1.29 eV, so the index and the figures that follow from it may be too large. In our tests r²SCAN's ε∞ was 7% above measurement in GaAs, but 29% in Cu₂O, whose band edge has d states.", "Born charges in e, as means over directions: Ni +2.45 (principal values +2.13, +2.34 and +2.88), W +6.94 (principal values +5.95, +6.69 and +8.17), O1 −2.21 (principal values −4.37, −1.42 and −0.82), O2 −2.49 (principal values −3.98, −2.51 and −0.97).", "Static permittivity, with the ions free and the cell held: 16.5 along b, and from 16.9 to 24.8 in the plane of a and c, with a mean of 19.4. Of the 11.2 that the ions add to the mean, 2.23 comes from the vibration at 251 cm⁻¹ (kinetic energy 66% O, 18% Ni and 16% W), 1.52 from that at 317 cm⁻¹ (85% O and 12% W) and 1.43 from that at 302 cm⁻¹ (67% O and 30% Ni). The lowest vibration that adds 0.1 or more is at 177 cm⁻¹ (48% Ni, 27% O and 25% W), and adds 0.58. The polar vibrations' mean frequency, weighted by what each adds and taken over inverse squares, is 290 cm⁻¹.", "Optical vibrations at Γ, without the longitudinal shift, run from 95 to 829 cm⁻¹, and number 33. The lowest one's kinetic energy is 88% W, and the highest one's 97% O. With the field that a long polar wave brings, the highest frequency in any direction is 830 cm⁻¹."], "on_the_method": {"caveats": ["In revPBE+D3, whose gaps are usually too narrow, the least direct gap is only 1.29 eV, so the index and the figures that follow from it may be too large.", "D3's coefficients change steeply with this crystal's size, which may have given it a false cell, energy, modulus or magnetic order."]}}, "run_times": {"this_calculation": ["Our DFT code, revPBE+D3 DFPT Γ-point phonons, permittivity and Born charges with their ground state (24 atoms, 96 k-points, 384-point k-mesh for the field's response in a reduced basis, spin-polarised): 27 min on 16 vCPUs (AMD EPYC)."]}}